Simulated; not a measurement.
{"formula": "Na3RhH6", "space_group": "Pnma", "property": "orbital make-up of the electronic states", "method": {"name": "r²SCAN, with Löwdin's projections of the states", "program": "our DFT code", "known_error": "In our tests on 61 crystals, our DFT code and VASP agreed within 0.05 eV on a centre and 1 point on a share nine times in ten, but another choice of orbitals often changes a share by 10 to 60% of itself, and typically moves a centre by 0.1 eV, or by 0.3 for an early metal's d and 0.7 for a metal's p."}, "notes": ["Our DFT code projects the states on free atoms' orbitals, made orthogonal by Löwdin's method, and our own script averages over energy, so counts and shares are approximate.", "A shell's centre is the mean energy of the middle 80% of its filled states, over all its element's atoms, and its marks are the means around their 10% and 90% points. Its count includes its share of the bonds, so a formally empty shell has one too.", "Energies are from the valence-band top, and states are counted down to −12 eV. A shell may have gaps between its marks, so its centre is a mean and needn't be a level. Weight in a distant band can pull a mark far out, and the centre too.", "The shares of the highest filled and the lowest empty state are means over any states that are degenerate with them. Those within 0.3 eV can differ, since a flatter band nearby can outweigh that state.", "The rest of the states lies in shells that aren't named, such as most elements' outer s, or in no orbital, as between the atoms. Most metals' empty p shells aren't projected on, so their neighbours' counts and shares take in part of that weight.", "The remaining notes are on the crystal's structure and ground state.", "The gap in r²SCAN is typically 20 to 30% too narrow, by our tests."], "structure": {"cell": {"a": 9.262, "b": 5.199, "c": 9.531}, "sites": [["Na", "4c", 0.0448, 0.25, 0.1272], ["Na", "4c", 0.2183, 0.25, 0.7505], ["Na", "4c", 0.397, 0.25, 0.0326], ["Rh", "4c", 0.2215, 0.25, 0.3996], ["H", "4c", 0.1263, 0.25, 0.545], ["H", "4c", 0.3118, 0.25, 0.25], ["H", "8d", 0.1093, 0.0308, 0.3372], ["H", "8d", 0.1694, 0.5225, 0.9635]], "relaxed_in": "r²SCAN", "starting_structure": "a calculated one from the Materials Project"}, "values": {"filled_shells": {"Rh 4d": {"electrons_per_atom": 8.4, "centre_eV": -0.92, "lower_mark_eV": -3.5, "upper_mark_eV": 0.0}, "H 1s": {"electrons_per_atom": 1.3, "centre_eV": -1.89, "lower_mark_eV": -4.2, "upper_mark_eV": -0.5}}, "shares_within_0.3_eV_of_the_valence_band_top_percent": {"Rh 4d": 93, "H 1s": 6, "the rest": 2}, "shares_within_0.3_eV_of_the_conduction_band_bottom_percent": {"H 1s": 37, "Rh 4d": 28, "the rest": 36}, "shares_of_the_highest_filled_state_percent": {"Rh 4d": 96, "H 1s": 3, "the rest": 1}, "shares_of_the_lowest_empty_state_percent": {"H 1s": 38, "Rh 4d": 29, "the rest": 33}}, "ground_state": {"method": "r²SCAN", "program": "our DFT code", "energy_above_hull_meV_per_atom": 0, "magnetic_order": "none"}, "run_times": {"this_property": ["Our DFT code, r²SCAN single point with density of states (40 atoms, 45 k-points, 396-point k-mesh for the density of states): 37 s on 16 vCPUs (AMD EPYC)."]}}